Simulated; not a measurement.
{"series": "Ce on Ti's site in different crystals", "what_changes": "the host, in order of its band gap", "about": "These values are gathered from the members' own records, and the series may have further members that aren't given here. A pair of members is compared in the methods that have both. The methods disagree on it if two put it in opposite orders, each by more than any stated margin, and it's otherwise too close to tell if one is within that margin. Signs are counted likewise. A percentage is null where the mean size is within the margin. Agreement between methods doesn't show that they're right.", "quantities": [{"quantity": "the donor level, at which it stops being positive, in eV below the conduction-band bottom", "methods_and_checks": ["Each member is one guest atom in a supercell at one k-point, corrected for the cell's size, and usually by a larger cell in r²SCAN, which in narrow gaps has four. With VASP its structures were searched for in PBEsol and relaxed in r²SCAN, with rVV10 where that is named. The hybrids HSE06 and DD-RSH-CAM, in our DFT code, start mainly from those and from each other's, and r²SCAN's levels are set against HSE06's band edges, so the three aren't independent. Spin–orbit coupling is left out. Where an element has several sites, members may be on different ones. A value that isn't settled is left out, and the members' own records have further doubts. On 104 measured levels r²SCAN was 14% of the gap off on average, which passed our mark. It missed on 3d metals on a site and in Ge. On 105 measured levels HSE06 was 13% of the gap off on average, which passed our mark. It missed on 3d metals on a site, on interstitials and in Ge. On 98 measured levels DD-RSH-CAM was 16% of the gap off on average, which passed our mark. It missed on 3d metals on a site, on interstitials, in Ge, on single acceptors, on interstitial hydrogen and on 3d metals. The tests of the method as it's run here weren't blind: the calculation, and our rules for which values count, were refined after results on those cases had been seen, though nothing was fitted to them. In earlier blind tests against measurement, all three passed our mark on hydrogen and missed it on single donors, and r²SCAN passed it on 3d metals and missed it on single acceptors. A level in the gap is never negative, so the tally of signs says nothing here."], "members": [{"member": "PbTiO3 (P4mm)", "note": "It is (+2/0) in r²SCAN. It isn't settled in HSE06 and DD-RSH-CAM.", "r²SCAN": 3.01}, {"member": "TiO2 (P4_2/mnm)", "note": "None is counted, though there may be one, in each method."}, {"member": "BaTiO3 (P4mm)", "note": "None was found in r²SCAN. It isn't settled in HSE06 and DD-RSH-CAM. The host is probably unstable at 0 K."}, {"member": "SrTiO3 (Pm-3m)", "note": "It is (+2/0) in HSE06. None is counted, though there may be one, in r²SCAN and DD-RSH-CAM. The host is probably unstable at 0 K.", "HSE06": 2.71}, {"member": "TiO2 (I4_1/amd)", "note": "It is (+2/0) in each method.", "r²SCAN": 2.81, "HSE06": 2.6, "DD-RSH-CAM": 3.06}, {"member": "BaTiO3 (R3m)", "note": "None was found in r²SCAN. It isn't settled in HSE06 and DD-RSH-CAM."}]}, {"quantity": "formation energy from the elements at 0 K, with the Fermi level in mid-gap, in eV", "methods_and_checks": ["The guest comes from its element at 0 K, and any atom that it replaces returns to its own, so no compound limits their chemical potentials. The Fermi level is in the middle of HSE06's gap, and each method has its own lowest charge there. The elements have r²SCAN's structures and magnetic orders in each method, but for weak moments and moves worth under 0.05 eV, and any change that r²SCAN found in a larger supercell is added in each. Unless it's noted otherwise, the r²SCAN and rev-vdW-DF2 values are VASP's, shifted by our DFT code's difference from it on single points in r²SCAN. The HSE06 value comes from the same code and supercells as its levels, with no dispersion forces. The rev-vdW-DF2 value comes from single points in VASP on r²SCAN's structures and spins, at each charge within 0.5 eV of the lowest in r²SCAN. HSE06's and rev-vdW-DF2's formation energies haven't been checked against measurements."], "members": [{"member": "PbTiO3 (P4mm)", "r²SCAN": 0.45, "rev-vdW-DF2": 0.57}, {"member": "TiO2 (P4_2/mnm)", "note": "HSE06's value rests on elemental Ce and Ti, and a hybrid is poorly suited to a metal with partly filled d bands.", "r²SCAN": 0.57, "HSE06": -0.03, "rev-vdW-DF2": 0.62}, {"member": "BaTiO3 (P4mm)", "note": "HSE06's value rests on elemental Ce and Ti, and a hybrid is poorly suited to a metal with partly filled d bands. The host is probably unstable at 0 K.", "r²SCAN": 0.63, "HSE06": 0.0, "rev-vdW-DF2": 0.79}, {"member": "SrTiO3 (Pm-3m)", "note": "HSE06's value rests on elemental Ce and Ti, and a hybrid is poorly suited to a metal with partly filled d bands. The host is probably unstable at 0 K.", "r²SCAN": 1.81, "HSE06": 1.11, "rev-vdW-DF2": 1.83}, {"member": "TiO2 (I4_1/amd)", "note": "HSE06's value rests on elemental Ce and Ti, and a hybrid is poorly suited to a metal with partly filled d bands.", "r²SCAN": 0.81, "HSE06": 0.18, "rev-vdW-DF2": 0.88}, {"member": "BaTiO3 (R3m)", "note": "HSE06's value rests on elemental Ce and Ti, and a hybrid is poorly suited to a metal with partly filled d bands.", "r²SCAN": 0.51, "HSE06": -0.05, "rev-vdW-DF2": 0.66}], "agreement": {"margin": 0.1, "all methods": {"on_each_member's_sign": {"agree": 3, "disagree": 0, "too_close_to_tell": 3}, "on_each_pair's_order": {"agree": 9, "disagree": 0, "too_close_to_tell": 6}}, "rev-vdW-DF2 against r²SCAN": {"on_each_member's_sign": {"agree": 6, "disagree": 0}, "on_each_pair's_order": {"agree": 10, "disagree": 0, "too_close_to_tell": 5}, "mean_difference": 0.095, "mean_absolute_difference_as_percent_of_the_mean_size": 11.9, "mean_absolute_difference_in_changes_between_members_as_percent_of_their_mean_size": 13.5}, "HSE06 against r²SCAN": {"on_each_member's_sign": {"agree": 2, "disagree": 0, "too_close_to_tell": 3}, "on_each_pair's_order": {"agree": 7, "disagree": 0, "too_close_to_tell": 3}, "mean_difference": -0.624, "mean_absolute_difference_as_percent_of_the_mean_size": 72.1, "mean_absolute_difference_in_changes_between_members_as_percent_of_their_mean_size": 10.9}}}]}